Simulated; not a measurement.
{"formula": "MnF2", "space_group": "Pbcn", "property": "effective masses", "method": {"name": "r²SCAN+U without spin–orbit coupling or phonons, as the bare bands' conductivity masses, averaged over each edge's carriers at 300 K", "program": "The DFT code and BoltzTraP2 26.3.1"}, "notes": ["A carrier's mass is the harmonic mean over directions.", "The distance to the next band is the least at one k-point, among the states within 0.1 eV of the edge.", "The moments are held in their order, which a real crystal may have lost at 300 K. Another order, even of nearly the same energy, can halve or double a heavy mass.", "These masses can depend strongly on the U, and with the same U two codes differed by a quarter in one of our tests. Real carriers in such a crystal may hop as small polarons, which are left out.", "Coordinates of k are in the reciprocal axes of the conventional cell.", "The remaining notes are on the crystal's structure and ground state.", "In our tests on five chlorides and bromides, the gap in r²SCAN with a U was up to 1.5 eV too narrow. We have tested no fluoride, whose gap may be several eV too narrow.", "r²SCAN+U can choose the wrong magnetic order, or give one to a crystal that really has none."], "caution": "Some of these results are doubtful; see the notes after them.", "values": {"electron_mass_mₑ": 0.52, "electron_masses_by_direction_mₑ": {"along c": 0.52, "along b": 0.52, "along a": 0.53}, "electron_density_of_states_mass_mₑ": 0.52, "effective_density_of_conduction_states_at_300_K_per_cm3": 9.4e+18, "conduction_bottom_at": "Γ", "distance_to_the_next_conduction_band_of_its_spin_eV": 1.83, "hole_mass_mₑ": 9.7, "hole_masses_by_direction_mₑ": {"along c": 6.1, "along a": 13, "along b": 15}, "hole_density_of_states_mass_mₑ": 16, "effective_density_of_valence_states_at_300_K_per_cm3": 1.6e+21, "valence_top_at": "near k = (0.02, 0.02, 0.34)", "distance_to_the_next_valence_band_of_its_spin_eV": 0.0}, "structure": {"cell": {"a": 4.956, "b": 5.817, "c": 5.364}, "sites": [["Mn", "4c", 0, 0.1708, 0.25], ["F", "8d", 0.2285, 0.1059, 0.5789]], "relaxed_in": "r²SCAN+U (U = 1.7 eV on Mn)", "starting_structure": "a calculated one from the Materials Project"}, "ground_state": {"method": "r²SCAN+U", "program": "dft", "energy_above_hull_meV_per_atom": 0, "magnetic_order": "antiferromagnetic"}, "notes_on_the_results": {"on_the_method": {"known_error": "We have no test on magnets or on bands as narrow as its holes', whose masses depend strongly on the functional and the U, and whose real carriers often hop as small polarons."}}, "run_times": {"this_property": ["r²SCAN+U single point with band energies, 6 runs (12 atoms, 240 k-points, spin-polarised): from 16 s (bands at 102 k-points) to 26 s (bands at 320 k-points) on 16 vCPUs (AMD EPYC), summing to 2.0 min.", "BoltzTraP2, band interpolation and Boltzmann transport (12 atoms, 10 bands, 613 irreducible k-points): 11 s on 4 vCPUs (Intel Xeon).", "Together these used 33 vCPU-minutes."]}}